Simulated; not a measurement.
{"formula": "ScCo3Ru3P4", "space_group": "P-6m2", "property": "electric field gradients and quadrupole couplings", "method": {"name": "r²SCAN", "program": "dft", "known_error": "In our tests on 74 crystals, none a known magnet or with a U, 83 quadrupole couplings lay typically 10% from the measured ones, but small ones can be far off, and in four salts with nearly degenerate d orbitals Fe's Mössbauer splittings were mostly 1.6 to 3 times too large."}, "notes": ["The gradients are for atoms at rest. Vzz is the tensor's principal value of largest size. A coupling is the size of eQVzz/h, for the isotope's tabulated quadrupole moment Q (Stone, IAEA, INDC(NDS)-0833, 2021). A site's number counts its element's sites in the structure's order.", "The remaining notes are on the crystal's structure and ground state.", "r²SCAN puts the magnetic metals Cr, Fe and Co too low in energy beside many of their compounds, so one that has been made can seem unstable, most of all where that element is among its competing phases.", "r²SCAN can give a metal moments that are too large, or that the real one lacks, and can choose the wrong order."], "caution": "Some of these results are doubtful; see the notes after them.", "structure": {"cell": {"a": 6.658, "c": 3.591}, "sites": [["Sc", "1a", 0, 0, 0], ["Co", "3k", 0.1984, 0.8016, 0.5], ["Ru", "3j", 0.5309, 0.4691, 0], ["P", "1c", "1/3", "2/3", 0], ["P", "3k", 0.817, 0.183, 0.5]], "relaxed_in": "r²SCAN", "starting_structure": "a calculated one, made by putting other elements into a structure from the Materials Project or the Crystallography Open Database and relaxing it with the learned potential PET-OMat"}, "values": {"sites": {"Sc": {"Vzz_1e21_V_per_m2": -1.81, "asymmetry": 0.03, "Vzz_axis": "along c", "isotope": "45Sc", "quadrupole_coupling_size_MHz": 9.64, "highest_NQR_line_MHz": 2.07}, "Co": {"Vzz_1e21_V_per_m2": -2.18, "asymmetry": 0.59, "isotope": "59Co", "quadrupole_coupling_size_MHz": 22.1, "highest_NQR_line_MHz": 4.57}, "Ru": {"Vzz_1e21_V_per_m2": 6.63, "asymmetry": 0.95, "isotope": "101Ru", "quadrupole_coupling_size_MHz": 73.8, "highest_NQR_line_MHz": 19.7}, "P1": {"Vzz_1e21_V_per_m2": 3.32, "asymmetry": 0.02}, "P2": {"Vzz_1e21_V_per_m2": 2.04, "asymmetry": 0.75}}}, "ground_state": {"method": "r²SCAN", "program": "dft", "energy_above_hull_meV_per_atom": 18, "magnetic_order": "antiferromagnetic", "kind_of_order_is_decided_in_this_method": false}, "notes_on_the_results": {"notes": ["At Co, Ru, P1 and P2, a coarser mesh of k-points may change the gradient by up to a quarter, or by 0.04 × 10²¹ V/m² where it is small.", "The gradients are those of the magnetic state, whose order, uneven filling of the orbitals or slight distortion can give a site a gradient or an asymmetry that the structure's symmetry forbids. Where it makes a site's atoms differ, the largest is given. Vzz runs from −5.97 to +6.63 at Ru. An NQR line leaves out the hyperfine field of that order, which would split it.", "Where the asymmetry is near 1, Vzz's sign and axis say little.", "The remaining notes are on the crystal's structure and ground state.", "The magnetic order is undecided, since the lowest states are too close to rank with confidence."]}, "run_times": {"this_property": ["r²SCAN single point with electric field gradients, 2 runs (22 atoms, spin-polarised): 80 s (300 k-points) and 2.1 min (672 k-points) on 16 vCPUs (AMD EPYC)."]}}